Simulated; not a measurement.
{"material": "amorphous Ti₂Y₂O₇ on Si", "family": "amorphous insulators on silicon, germanium and other cubic channels", "design": {"channel": "Si", "host": "Ti", "guest": "Y", "share": 0.5, "nitrogen": 0}, "what": "one periodic stack of amorphous Ti₂Y₂O₇ and Si(001), with two interfaces", "formula": "Ti20Y20O86Si88", "method": "A stack is periodic, with two abrupt interfaces on Si(001), and has no native oxide, interlayer, hydrogen or fixed charge. The insulator has just enough extra anions to take the electrons of the faces' cut bonds. The insulator was melted and quenched between the faces by the learned potential PET-MAD, with every mass set to 25 u, under restraints that keep the channel whole, its back bonds free of anions, the anions apart and the film unpolarised. Then r²SCAN relaxed it for up to about eight steps at one k-point, with the channel's inner planes held, and lined up the two sides by the potentials at their atoms. The insulator's edges are medians over 6 cells of the glass alone, which PET-MAD quenched and r²SCAN relaxed. They are from PBE0 with 1/ε∞ of exact exchange, in one snapshot of PET-MAD's zero-point and 300 K vibrations. The channel's edges are HSE06's at r²SCAN's lattice, with the valence edge raised as spin–orbit coupling raises r²SCAN's. The code is our DFT code, but for the channel's lattice and spin–orbit shift and the glass's ε∞, which are VASP's.", "check_against_measurements": {"summary": "This method failed its check, against internal photoemission from one group on 12 channels and photoemission from seven groups on silicon. Between channels, a change in the insulator's conduction edge over the channel's valence edge was 0.68 eV off (root mean square), where 0.5 was allowed and predicting no change gives 0.70. A change of insulator was 0.69 eV off for electrons, against 0.64, and 0.87 for holes, against 0.92. Without silica, both were about twice as far off as predicting no change. Against internal photoemission, the conduction edges of insulators other than silica lay 0.5 eV too low on silicon, on average, and 0.5 eV too high on germanium. Barriers for holes were 0.7 eV too high on average, and Al₂O₃'s and HfO₂'s on silicon 0.9 to 2.3 eV too high. Nine of the alloy channels weren't compared, SiGe among them. The channel's gap, which the barrier for electrons subtracts, is unchecked, as are the density, the permittivity and the bonds.", "properties": {}}, "caveats": ["The potential feels no long-range field, and it sets where the ions near the interface end up, and so the interface's dipole. Melting eight pairs again in r²SCAN moved their mean barriers by up to 0.7 eV, and the standard errors leave that out.", "A stack has a gap if r²SCAN gives it over 0.3 eV at its one k-point. The others are averaged in, and the mean is unsound if they are the majority.", "By our own rule, a cell is partly crystallised if its cations' strongest Bragg peak is over half a perfect crystal's. Glassy ones have 0.15 to 0.4 of it, and some lie between.", "The hybrid's gaps of these glasses can miss those of real films by about 2 eV either way. Silica's is 9.9 eV against a measured 8.9 (Afanas'ev and Stesmans, 2000)."], "against_photoemission": "This very pair wasn't compared. In the check's TiO₂ on Si, the barrier for holes is 1.13 eV above one group's measured value. In the check's Y₂O₃ on Si, the insulator's conduction edge over the channel's valence edge is 0.13 eV below the median of 2 series of measurements (whose values span 0.4 eV), and the barrier for holes is 0.14 eV below the median of 2 series of measurements (whose values span 0.8 eV). This design may miss by another amount.", "this_stack": {"electron_barrier_ev": 0.91, "hole_barrier_ev": 3.194, "r2scan_gap_at_one_k_point_ev": 0.845}, "mean_of_all_stacks": {"electron_barrier_ev": 0.731, "hole_barrier_ev": 3.373, "percent_with_a_gap": 100.0}, "partly_crystallised": false, "strongest_bragg_peak_of_the_cations": 0.35, "mean_atom_of_the_channel_faces": {"bonds_to_insulator_anions": 2.0, "bonds_to_insulator_cations": 0.0, "bonds_along_the_face": 0.0, "share_with_under_four_bonds": 0.0}, "largest_force_left_ev_angstrom": 0.115, "quench_ps": 13.8, "structure_from_learned_potential": {"lattice_angstrom": [[10.88, 0.0, 0.0], [0.0, 10.88, 0.0], [0.0, 0.0, 30.576]], "sites_fractional": [["Si", 0.0378, 0.0223, 0.4505], ["Si", 0.235, 0.239, 0.4439], ["Si", 0.0228, 0.5187, 0.4436], ["Si", 0.2409, 0.7219, 0.4489], ["Si", 0.5273, 0.0232, 0.4518], ["Si", 0.733, 0.2332, 0.4478], ["Si", 0.52, 0.5253, 0.4431], ["Si", 0.7379, 0.7246, 0.4476], ["Si", 0.1274, 0.3763, 0.3993], ["Si", 0.3811, 0.1241, 0.4039], ["Si", 0.1342, 0.8732, 0.4048], ["Si", 0.3743, 0.6242, 0.3986], ["Si", 0.6286, 0.3754, 0.4021], ["Si", 0.88, 0.1216, 0.4059], ["Si", 0.6293, 0.8756, 0.4056], ["Si", 0.876, 0.623, 0.3997], ["Si", 0.9969, 0.2492, 0.3574], ["Si", 0.2544, 0.9995, 0.358], ["Si", 0.0024, 0.7548, 0.3576], ["Si", 0.2514, 0.4993, 0.3546], ["Si", 0.5001, 0.2518, 0.3574], ["Si", 0.7533, 0.9994, 0.3588], ["Si", 0.5018, 0.7556, 0.3574], ["Si", 0.7512, 0.4983, 0.3557], ["Si", 0.125, 0.125, 0.3113], ["Si", 0.375, 0.375, 0.3113], ["Si", 0.125, 0.625, 0.3113], ["Si", 0.375, 0.875, 0.3113], ["Si", 0.625, 0.125, 0.3113], ["Si", 0.875, 0.375, 0.3113], ["Si", 0.625, 0.625, 0.3113], ["Si", 0.875, 0.875, 0.3113], ["Si", 0.0, 0.0, 0.2669], ["Si", 0.25, 0.25, 0.2669], ["Si", 0.0, 0.5, 0.2669], ["Si", 0.25, 0.75, 0.2669], ["Si", 0.5, 0.0, 0.2669], ["Si", 0.75, 0.25, 0.2669], ["Si", 0.5, 0.5, 0.2669], ["Si", 0.75, 0.75, 0.2669], ["Si", 0.125, 0.375, 0.2224], ["Si", 0.375, 0.125, 0.2224], ["Si", 0.125, 0.875, 0.2224], ["Si", 0.375, 0.625, 0.2224], ["Si", 0.625, 0.375, 0.2224], ["Si", 0.875, 0.125, 0.2224], ["Si", 0.625, 0.875, 0.2224], ["Si", 0.875, 0.625, 0.2224], ["Si", 0.0, 0.25, 0.1779], ["Si", 0.25, 0.0, 0.1779], ["Si", 0.0, 0.75, 0.1779], ["Si", 0.25, 0.5, 0.1779], ["Si", 0.5, 0.25, 0.1779], ["Si", 0.75, 0.0, 0.1779], ["Si", 0.5, 0.75, 0.1779], ["Si", 0.75, 0.5, 0.1779], ["Si", 0.125, 0.125, 0.1334], ["Si", 0.375, 0.375, 0.1334], ["Si", 0.125, 0.625, 0.1334], ["Si", 0.375, 0.875, 0.1334], ["Si", 0.625, 0.125, 0.1334], ["Si", 0.875, 0.375, 0.1334], ["Si", 0.625, 0.625, 0.1334], ["Si", 0.875, 0.875, 0.1334], ["Si", 0.0012, 0.9981, 0.0884], ["Si", 0.2504, 0.2506, 0.087], ["Si", 0.9979, 0.5043, 0.0892], ["Si", 0.2447, 0.7567, 0.0895], ["Si", 0.4959, 0.0025, 0.0893], ["Si", 0.7458, 0.2522, 0.0905], ["Si", 0.4993, 0.5016, 0.0879], ["Si", 0.75, 0.7477, 0.0873], ["Si", 0.1239, 0.3826, 0.045], ["Si", 0.3772, 0.1259, 0.0414], ["Si", 0.1259, 0.8804, 0.0408], ["Si", 0.3678, 0.6299, 0.047], ["Si", 0.6273, 0.3763, 0.0436], ["Si", 0.8655, 0.1193, 0.0484], ["Si", 0.6167, 0.8729, 0.0458], ["Si", 0.8773, 0.6247, 0.0407], ["Si", 0.9763, 0.2634, 0.0096], ["Si", 0.2719, 0.9849, 0.9946], ["Si", 0.0219, 0.7355, 0.9961], ["Si", 0.2311, 0.5273, 0.0003], ["Si", 0.5288, 0.2297, 0.9992], ["Si", 0.7249, 0.0119, 0.0026], ["Si", 0.4717, 0.7686, 0.0013], ["Si", 0.7748, 0.4705, 0.9974], ["Y", 0.9653, 0.6714, 0.5247], ["O", 0.6595, 0.8486, 0.8798], ["Ti", 0.0973, 0.1377, 0.9198], ["O", 0.5738, 0.4666, 0.7649], ["Ti", 0.8788, 0.7655, 0.6712], ["O", 0.0978, 0.3505, 0.7352], ["O", 0.2729, 0.9969, 0.5581], ["Ti", 0.8329, 0.2693, 0.6892], ["O", 0.5776, 0.9072, 0.6658], ["O", 0.2509, 0.2903, 0.6608], ["O", 0.0221, 0.9672, 0.4997], ["O", 0.2478, 0.8764, 0.807], ["Y", 0.7267, 0.7371, 0.9354], ["Y", 0.7502, 0.025, 0.8896], ["Y", 0.4775, 0.6751, 0.53], ["Y", 0.5515, 0.7719, 0.8265], ["Ti", 0.9873, 0.7879, 0.8854], ["O", 0.6353, 0.1257, 0.9864], ["Ti", 0.7315, 0.2255, 0.8106], ["O", 0.9136, 0.9269, 0.8653], ["O", 0.3639, 0.5504, 0.5639], ["O", 0.5278, 0.7024, 0.9577], ["O", 0.043, 0.0493, 0.5979], ["O", 0.1566, 0.7831, 0.885], ["O", 0.7611, 0.9412, 0.9576], ["O", 0.3497, 0.5761, 0.7865], ["O", 0.7117, 0.6896, 0.6665], ["O", 0.8127, 0.077, 0.8178], ["O", 0.3766, 0.0585, 0.8602], ["O", 0.9403, 0.622, 0.652], ["O", 0.1257, 0.6295, 0.9855], ["O", 0.6229, 0.6409, 0.588], ["Ti", 0.4604, 0.4698, 0.8094], ["O", 0.2421, 0.3546, 0.5764], ["Y", 0.3823, 0.6156, 0.9086], ["O", 0.9641, 0.7908, 0.9514], ["O", 0.3738, 0.2941, 0.7385], ["O", 0.321, 0.7526, 0.4914], ["Ti", 0.351, 0.3973, 0.5325], ["O", 0.0529, 0.1824, 0.9752], ["Ti", 0.8665, 0.3767, 0.5364], ["O", 0.9601, 0.4805, 0.4898], ["O", 0.5163, 0.5662, 0.8549], ["Ti", 0.2249, 0.2395, 0.716], ["O", 0.0183, 0.9895, 0.7832], ["O", 0.4865, 0.3177, 0.5512], ["O", 0.2369, 0.5192, 0.8701], ["O", 0.3635, 0.8672, 0.7154], ["O", 0.9843, 0.4409, 0.893], ["O", 0.2824, 0.3104, 0.4865], ["Y", 0.0549, 0.5636, 0.7094], ["Y", 0.1019, 0.2504, 0.6117], ["O", 0.8502, 0.2588, 0.7521], ["Y", 0.3404, 0.4653, 0.6296], ["O", 0.9911, 0.7343, 0.8236], ["O", 0.0413, 0.2474, 0.822], ["O", 0.9812, 0.2863, 0.5561], ["Ti", 0.5284, 0.8835, 0.729], ["Ti", 0.4415, 0.9853, 0.5587], ["O", 0.7346, 0.5119, 0.9485], ["O", 0.1341, 0.1356, 0.4584], ["O", 0.1261, 0.0347, 0.8688], ["O", 0.8723, 0.3531, 0.9836], ["Ti", 0.1085, 0.9517, 0.5525], ["Ti", 0.001, 0.0089, 0.656], ["O", 0.6304, 0.1294, 0.461], ["O", 0.716, 0.9487, 0.7311], ["O", 0.949, 0.3317, 0.6556], ["Ti", 0.1171, 0.4029, 0.8633], ["O", 0.4566, 0.6444, 0.6561], ["Y", 0.3484, 0.6624, 0.7196], ["O", 0.5158, 0.9477, 0.7846], ["Ti", 0.9978, 0.0805, 0.8314], ["Ti", 0.9764, 0.3544, 0.776], ["O", 0.1217, 0.0955, 0.6825], ["Ti", 0.7189, 0.0093, 0.6764], ["Y", 0.173, 0.9241, 0.7366], ["O", 0.0361, 0.861, 0.6806], ["O", 0.5328, 0.0988, 0.5885], ["Y", 0.8734, 0.5715, 0.8293], ["O", 0.4857, 0.9761, 0.5002], ["O", 0.8127, 0.7549, 0.4917], ["O", 0.6027, 0.2086, 0.7745], ["O", 0.8114, 0.3711, 0.8305], ["O", 0.8971, 0.501, 0.7567], ["O", 0.1857, 0.2684, 0.8999], ["O", 0.5456, 0.7263, 0.7451], ["Y", 0.7653, 0.5193, 0.6225], ["O", 0.3889, 0.7895, 0.8714], ["O", 0.7312, 0.339, 0.584], ["Y", 0.4155, 0.1343, 0.7921], ["O", 0.6171, 0.6355, 0.463], ["O", 0.4851, 0.2794, 0.9527], ["O", 0.2312, 0.5459, 0.6801], ["O", 0.7352, 0.6982, 0.8013], ["O", 0.88, 0.0996, 0.6842], ["O", 0.452, 0.4969, 0.489], ["Y", 0.7145, 0.5969, 0.7351], ["Y", 0.5578, 0.3181, 0.7114], ["O", 0.0659, 0.4847, 0.812], ["O", 0.7305, 0.4187, 0.6899], ["O", 0.3117, 0.4915, 0.9588], ["O", 0.0729, 0.7995, 0.5647], ["O", 0.6744, 0.2094, 0.8703], ["O", 0.2324, 0.041, 0.9468], ["O", 0.6729, 0.1797, 0.6734], ["O", 0.413, 0.3181, 0.8339], ["O", 0.117, 0.6325, 0.4639], ["O", 0.16, 0.7068, 0.7455], ["Ti", 0.2735, 0.9158, 0.8616], ["O", 0.5124, 0.356, 0.6402], ["Y", 0.8167, 0.3393, 0.9046], ["Y", 0.8514, 0.8674, 0.7856], ["Y", 0.1839, 0.6702, 0.8172], ["O", 0.7814, 0.297, 0.4918], ["O", 0.8283, 0.9126, 0.6419], ["O", 0.9299, 0.1585, 0.8995], ["Y", 0.385, 0.229, 0.8966], ["Ti", 0.5803, 0.265, 0.5953], ["O", 0.4799, 0.834, 0.5816], ["Ti", 0.5652, 0.7427, 0.6308], ["O", 0.861, 0.6711, 0.8903], ["O", 0.8795, 0.7374, 0.7293], ["O", 0.3719, 0.8733, 0.9845], ["O", 0.2526, 0.1023, 0.7539], ["O", 0.8773, 0.5343, 0.5647]]}, "structure_after_r2scan": {"lattice_angstrom": [[10.88, 0.0, 0.0], [0.0, 10.88, 0.0], [0.0, 0.0, 30.576]], "sites_fractional": [["Si", 0.0382, 0.0215, 0.4488], ["Si", 0.2344, 0.238, 0.442], ["Si", 0.0219, 0.5191, 0.442], ["Si", 0.2403, 0.7216, 0.447], ["Si", 0.5279, 0.0216, 0.4499], ["Si", 0.7308, 0.2326, 0.4458], ["Si", 0.5187, 0.5243, 0.4417], ["Si", 0.737, 0.7234, 0.4458], ["Si", 0.1266, 0.3757, 0.3985], ["Si", 0.3809, 0.1226, 0.4034], ["Si", 0.1337, 0.8729, 0.4039], ["Si", 0.3737, 0.623, 0.3977], ["Si", 0.627, 0.3745, 0.4011], ["Si", 0.8796, 0.1209, 0.4056], ["Si", 0.6293, 0.8749, 0.4047], ["Si", 0.8751, 0.6221, 0.3986], ["Si", 0.9963, 0.2482, 0.3569], ["Si", 0.2538, 0.9994, 0.3572], ["Si", 0.0021, 0.754, 0.3569], ["Si", 0.2506, 0.4987, 0.354], ["Si", 0.4992, 0.2506, 0.3566], ["Si", 0.7531, 0.9996, 0.3581], ["Si", 0.5016, 0.7548, 0.3567], ["Si", 0.7501, 0.4975, 0.3551], ["Si", 0.125, 0.125, 0.3113], ["Si", 0.375, 0.375, 0.3113], ["Si", 0.125, 0.625, 0.3113], ["Si", 0.375, 0.875, 0.3113], ["Si", 0.625, 0.125, 0.3113], ["Si", 0.875, 0.375, 0.3113], ["Si", 0.625, 0.625, 0.3113], ["Si", 0.875, 0.875, 0.3113], ["Si", 0.0, 0.0, 0.2669], ["Si", 0.25, 0.25, 0.2669], ["Si", 0.0, 0.5, 0.2669], ["Si", 0.25, 0.75, 0.2669], ["Si", 0.5, 0.0, 0.2669], ["Si", 0.75, 0.25, 0.2669], ["Si", 0.5, 0.5, 0.2669], ["Si", 0.75, 0.75, 0.2669], ["Si", 0.125, 0.375, 0.2224], ["Si", 0.375, 0.125, 0.2224], ["Si", 0.125, 0.875, 0.2224], ["Si", 0.375, 0.625, 0.2224], ["Si", 0.625, 0.375, 0.2224], ["Si", 0.875, 0.125, 0.2224], ["Si", 0.625, 0.875, 0.2224], ["Si", 0.875, 0.625, 0.2224], ["Si", 0.0, 0.25, 0.1779], ["Si", 0.25, 0.0, 0.1779], ["Si", 0.0, 0.75, 0.1779], ["Si", 0.25, 0.5, 0.1779], ["Si", 0.5, 0.25, 0.1779], ["Si", 0.75, 0.0, 0.1779], ["Si", 0.5, 0.75, 0.1779], ["Si", 0.75, 0.5, 0.1779], ["Si", 0.125, 0.125, 0.1334], ["Si", 0.375, 0.375, 0.1334], ["Si", 0.125, 0.625, 0.1334], ["Si", 0.375, 0.875, 0.1334], ["Si", 0.625, 0.125, 0.1334], ["Si", 0.875, 0.375, 0.1334], ["Si", 0.625, 0.625, 0.1334], ["Si", 0.875, 0.875, 0.1334], ["Si", 0.0019, 0.9976, 0.0881], ["Si", 0.251, 0.25, 0.0869], ["Si", 0.9988, 0.5031, 0.0889], ["Si", 0.2457, 0.7561, 0.0889], ["Si", 0.4961, 0.0019, 0.0889], ["Si", 0.7466, 0.2509, 0.09], ["Si", 0.5, 0.5009, 0.0875], ["Si", 0.7504, 0.7471, 0.0871], ["Si", 0.1252, 0.3819, 0.0445], ["Si", 0.3774, 0.125, 0.0405], ["Si", 0.1254, 0.8794, 0.0396], ["Si", 0.3691, 0.629, 0.046], ["Si", 0.627, 0.3746, 0.0426], ["Si", 0.8667, 0.1181, 0.0475], ["Si", 0.6175, 0.872, 0.0452], ["Si", 0.877, 0.6237, 0.04], ["Si", 0.9774, 0.2631, 0.0092], ["Si", 0.2729, 0.9829, 0.994], ["Si", 0.0228, 0.7319, 0.9955], ["Si", 0.2314, 0.5264, 0.9996], ["Si", 0.5307, 0.2265, 0.9981], ["Si", 0.7259, 0.0111, 0.002], ["Si", 0.472, 0.7688, 0.0004], ["Si", 0.7756, 0.4682, 0.9968], ["Y", 0.9624, 0.6714, 0.5233], ["O", 0.6587, 0.8441, 0.879], ["Ti", 0.0951, 0.1342, 0.919], ["O", 0.5689, 0.4635, 0.7632], ["Ti", 0.8786, 0.7593, 0.671], ["O", 0.0949, 0.3433, 0.7328], ["O", 0.2754, 0.9944, 0.5566], ["Ti", 0.8315, 0.2643, 0.6878], ["O", 0.5791, 0.9035, 0.665], ["O", 0.2448, 0.284, 0.6577], ["O", 0.0243, 0.9646, 0.4983], ["O", 0.2473, 0.8746, 0.8063], ["Y", 0.7289, 0.734, 0.9366], ["Y", 0.7474, 0.0205, 0.8898], ["Y", 0.4746, 0.674, 0.5283], ["Y", 0.5516, 0.7669, 0.826], ["Ti", 0.9852, 0.784, 0.8851], ["O", 0.6379, 0.1242, 0.9838], ["Ti", 0.7285, 0.2203, 0.8109], ["O", 0.9114, 0.9223, 0.8645], ["O", 0.3623, 0.549, 0.5629], ["O", 0.5283, 0.7019, 0.9565], ["O", 0.044, 0.0456, 0.5962], ["O", 0.1545, 0.7829, 0.8839], ["O", 0.7629, 0.9389, 0.9569], ["O", 0.3488, 0.5728, 0.7861], ["O", 0.7117, 0.6841, 0.6655], ["O", 0.8112, 0.0721, 0.8169], ["O", 0.3763, 0.0537, 0.8593], ["O", 0.9407, 0.616, 0.6518], ["O", 0.1271, 0.6279, 0.9833], ["O", 0.6225, 0.6357, 0.587], ["Ti", 0.4584, 0.4653, 0.8088], ["O", 0.2344, 0.3575, 0.5741], ["Y", 0.3851, 0.6105, 0.9091], ["O", 0.9632, 0.7845, 0.9503], ["O", 0.3719, 0.288, 0.7348], ["O", 0.3182, 0.7509, 0.4903], ["Ti", 0.347, 0.3985, 0.5306], ["O", 0.054, 0.1854, 0.9735], ["Ti", 0.8635, 0.3782, 0.5337], ["O", 0.9589, 0.481, 0.4884], ["O", 0.5164, 0.5614, 0.8537], ["Ti", 0.2228, 0.2335, 0.7133], ["O", 0.0165, 0.9825, 0.7824], ["O", 0.4803, 0.3151, 0.5499], ["O", 0.2334, 0.5196, 0.8699], ["O", 0.3633, 0.8618, 0.7142], ["O", 0.9787, 0.4417, 0.8897], ["O", 0.2821, 0.3097, 0.4847], ["Y", 0.0548, 0.5619, 0.7099], ["Y", 0.0956, 0.2491, 0.6084], ["O", 0.8497, 0.2537, 0.7501], ["Y", 0.3371, 0.4602, 0.628], ["O", 0.9912, 0.7283, 0.823], ["O", 0.0375, 0.2407, 0.8197], ["O", 0.977, 0.285, 0.5529], ["Ti", 0.5274, 0.8786, 0.7279], ["Ti", 0.4436, 0.9817, 0.557], ["O", 0.7347, 0.5078, 0.9474], ["O", 0.1338, 0.135, 0.4571], ["O", 0.1249, 0.032, 0.8674], ["O", 0.8736, 0.3514, 0.9823], ["Ti", 0.1109, 0.9486, 0.5507], ["Ti", 0.003, 0.0015, 0.6541], ["O", 0.6287, 0.1294, 0.46], ["O", 0.7193, 0.9417, 0.73], ["O", 0.9419, 0.3291, 0.6519], ["Ti", 0.1163, 0.4026, 0.8625], ["O", 0.4562, 0.6392, 0.6548], ["Y", 0.3487, 0.6566, 0.7188], ["O", 0.5165, 0.9436, 0.7832], ["Ti", 0.9952, 0.0749, 0.8305], ["Ti", 0.9759, 0.3478, 0.7745], ["O", 0.123, 0.0866, 0.6814], ["Ti", 0.7205, 0.0027, 0.6757], ["Y", 0.1723, 0.9199, 0.7358], ["O", 0.0371, 0.854, 0.6793], ["O", 0.5338, 0.0962, 0.5865], ["Y", 0.8741, 0.5649, 0.8293], ["O", 0.4873, 0.9712, 0.4986], ["O", 0.8106, 0.7536, 0.4903], ["O", 0.5996, 0.2052, 0.7743], ["O", 0.8083, 0.3655, 0.8295], ["O", 0.8961, 0.4958, 0.7561], ["O", 0.1821, 0.2652, 0.8973], ["O", 0.5456, 0.7217, 0.7439], ["Y", 0.7669, 0.5131, 0.6218], ["O", 0.3856, 0.7812, 0.8692], ["O", 0.7263, 0.3385, 0.5818], ["Y", 0.4126, 0.1299, 0.7916], ["O", 0.6158, 0.6345, 0.4612], ["O", 0.4855, 0.2751, 0.9512], ["O", 0.2302, 0.5402, 0.6797], ["O", 0.7345, 0.6916, 0.8004], ["O", 0.882, 0.0958, 0.6806], ["O", 0.451, 0.496, 0.4878], ["Y", 0.7143, 0.5916, 0.7345], ["Y", 0.5579, 0.3127, 0.7106], ["O", 0.0688, 0.4784, 0.81], ["O", 0.7292, 0.4148, 0.689], ["O", 0.3095, 0.4874, 0.9575], ["O", 0.0749, 0.7975, 0.5632], ["O", 0.6719, 0.2044, 0.8695], ["O", 0.2325, 0.0403, 0.9458], ["O", 0.6734, 0.1736, 0.674], ["O", 0.4071, 0.3141, 0.8327], ["O", 0.1159, 0.6323, 0.462], ["O", 0.1619, 0.7036, 0.745], ["Ti", 0.2729, 0.9114, 0.8612], ["O", 0.5095, 0.3501, 0.6391], ["Y", 0.8147, 0.3353, 0.9046], ["Y", 0.8504, 0.8605, 0.786], ["Y", 0.1853, 0.6686, 0.8172], ["O", 0.7774, 0.3003, 0.4894], ["O", 0.8294, 0.905, 0.6409], ["O", 0.9283, 0.1549, 0.8982], ["Y", 0.3812, 0.2243, 0.8968], ["Ti", 0.5765, 0.2634, 0.5931], ["O", 0.4819, 0.831, 0.5803], ["Ti", 0.5655, 0.7365, 0.6293], ["O", 0.8561, 0.67, 0.8887], ["O", 0.8814, 0.7308, 0.729], ["O", 0.3724, 0.8721, 0.9821], ["O", 0.2523, 0.0981, 0.7522], ["O", 0.8741, 0.5337, 0.5632]]}, "definitions": "The barrier for holes is the channel's valence edge less the insulator's, and that for electrons is the insulator's conduction edge less the channel's. By our own rule, the glass's valence edge passes over one filled level for every 20 anions, which in oxides usually puts it 0.2 to 0.7 eV under the highest, and with nitrogen can put it further. Its conduction edge passes over up to as many empty levels that are spread over fewer than ten atoms.", "run_times": ["r²SCAN and HSE06 on the channel's crystal in our DFT code (8 atoms): 26 s on 16 vCPUs (Intel Xeon).", "melt, quench and vibrations of the glass with PET-MAD, 6 runs (99 atoms): 2,020 to 2,360 s each on 4 vCPUs (AMD EPYC).", "r²SCAN relaxation of the glass in our DFT code, 6 runs (99 atoms): 101 to 805 s each on 16 vCPUs (AMD EPYC, Intel Xeon).", "levels of the glass in our DFT code, once with HSE06 and twice with dielectric-dependent PBE0, 6 runs (99 atoms): 215 to 1,195 s each on 16 vCPUs (AMD EPYC, Intel Xeon).", "melt and quench of the insulator on the channel with PET-MAD, 10 runs (214 atoms): 1,303 to 2,255 s each on 16 vCPUs (AMD EPYC).", "r²SCAN relaxation of the stack in our DFT code, 10 runs (214 atoms): 120 to 254 s each on 16 vCPUs (AMD EPYC, Intel Xeon)."]}